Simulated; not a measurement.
{"formula": "V2FeB2", "space_group": "P4/mbm", "property": "magnetic ground state among collinear orders", "method": {"name": "r²SCAN", "program": "dft", "known_error": "On metals of V to Ni other than oxides and halides in our tests, it told rightly whether a magnet has a net moment or is an antiferromagnet in 82 of 96, made strong magnets' net moments 14% too large on average, and gave moments to 13 of 22 that have no magnetic order. Its competing phases and elements may have used any of our builds. Put on one zero, their energies agreed within 0.13 meV per atom in nine of ten, but about one magnetic run in fifty ended in another state."}, "notes": ["The moments are spins alone, and a site's is that within a sphere whose radius is about 0.4 of its atom's shortest bond.", "r²SCAN puts the magnetic metals Cr, Fe and Co too low in energy beside many of their compounds, so one that has been made can seem unstable, most of all where that element is among its competing phases.", "Plain r²SCAN's moments in the antiferromagnetic metals that we tested were about right where the measured ones are large, but 1 to 2 μB too high where those are about 2 μB or less. Plain r²SCAN also gives moments, small or large, to many metals that have no magnetic order."], "caution": "Some of these results are doubtful; see the notes after them.", "structure": {"cell": {"a": 5.56, "c": 3.032}, "sites": [["V", "4g", 0.178, 0.678, 0], ["Fe", "2b", 0, 0, 0.5], ["B", "4h", 0.3879, 0.8879, 0.5]], "relaxed_in": "r²SCAN", "starting_structure": "a calculated one from the Alexandria database"}, "values": {"magnetic_order": "antiferromagnetic", "kind_of_order_is_decided_in_this_method": true, "net_moment_μB_per_formula_unit": 0.0, "site_moments_μB": {"Fe": [2.12, -2.12]}, "list_of_orders": [{"order": "the ground state's order (spins opposed in none of the Fe–Fe pairs at 3.01 Å, all at 3.94 Å and none at 5.58 Å)", "energy_meV_per_magnetic_atom": -40}, {"order": "spins opposed in none of the Fe–Fe pairs at 3.01 Å, half at 3.94 Å and all at 5.58 Å", "energy_meV_per_magnetic_atom": -28}, {"order": "spins opposed in none of the Fe–Fe pairs at 3.01 Å, half at 3.94 Å and half at 5.58 Å", "energy_meV_per_magnetic_atom": -25}, {"order": "spins opposed in half of the Fe–Fe pairs at 3.01 Å, all at 3.94 Å and none at 5.58 Å", "energy_meV_per_magnetic_atom": -12.1}, {"order": "parallel spins", "energy_meV_per_magnetic_atom": 0}, {"order": "spins opposed in all of the Fe–Fe pairs at 3.01 Å, none at 3.94 Å and none at 5.58 Å", "energy_meV_per_magnetic_atom": 10.2}]}, "ground_state": {"method": "r²SCAN", "program": "dft", "energy_above_hull_meV_per_atom": 51}, "notes_on_the_results": {"notes": ["By their coarse meshes of k-points, the list's energies can be several meV off.", "Spins are parallel out to 3.03 Å, and opposed in all of the Fe–Fe pairs at 3.93 Å and in all at 4.96 Å. The spins form alternating (100) layers, 2.8 Å apart.", "This is the lowest state found from 15 collinear starts. The list's distances and energies, per Fe, are from rougher runs with fewer k-points, on the structure relaxed from parallel spins. With the two compared states relaxed and with the full k-points, this state lies 44 meV per Fe below parallel spins. The list leaves out further states, from +23 up."]}}